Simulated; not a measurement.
{"formula": "H3PO4", "space_group": "P2_1/c", "property": "relaxed structure and ground state", "method": {"name": "PBE0", "program": "dft", "in_general": "The crystal is relaxed with density functional theory in a plane-wave PAW code, using PBE0, a hybrid functional with a quarter of exact exchange, with spin. DFT starts from a learned potential's guess (PET-MAD or PET-OMat) where that lies near the starting structure, and from the starting structure too where the guess goes far. A few collinear magnetic orders are tried wherever a moment survives, and the relaxation keeps the starting symmetry unless such an order lowers it. All this is at 0 K, for perfectly ordered crystals, without zero-point energy, spin–orbit coupling, a Hubbard U or long-range dispersion forces. Here r²SCAN relaxes each crystal first and searches its magnetic orders. PBE0 then relaxes it again on a coarser k-mesh, and its energy is corrected to the usual mesh by the change that r²SCAN shows between the two. In HSE06, where we tested it, that leaves an error of about 2 meV per atom in an insulator, and up to 20 in a metal. Where both functionals give a crystal no moments and a gap of over 0.15 eV, and r²SCAN shows that the coarser mesh displaces its structure, that is corrected in the same way."}, "structure": {"cell": {"a": 5.928, "b": 4.811, "c": 12.483, "beta": 96.73}, "sites": [["H", "4e", 0.0105, 0.1189, 0.3192], ["H", "4e", 0.221, 0.0744, 0.9288], ["H", "4e", 0.381, 0.0027, 0.6716], ["P", "4e", 0.2884, 0.6893, 0.8505], ["O", "4e", 0.1644, 0.0932, 0.3621], ["O", "4e", 0.2268, 0.6815, 0.2417], ["O", "4e", 0.2253, 0.6247, 0.4443], ["O", "4e", 0.4554, 0.1288, 0.6228]], "relaxed_in": "PBE0", "starting_structure": "a calculated one from the Materials Project", "before_relaxation": {"space_group": "P2_1/c", "cell": {"a": 5.748, "b": 4.732, "c": 11.495, "beta": 95.8}, "sites": [["H", "4e", 0.0158, 0.1349, 0.3232], ["H", "4e", 0.2243, 0.0757, 0.9522], ["H", "4e", 0.3652, 0.0075, 0.6711], ["P", "4e", 0.2914, 0.6886, 0.8609], ["O", "4e", 0.1715, 0.1027, 0.3732], ["O", "4e", 0.2171, 0.6781, 0.2443], ["O", "4e", 0.2274, 0.6299, 0.4655], ["O", "4e", 0.4427, 0.1413, 0.618]]}}, "values": {"volume_Å3_per_atom": 11.05, "density_g_per_cm3": 1.84, "formation_energy_eV_per_atom": -1.599, "band_gap_eV": 8.62, "least_direct_gap_eV": 8.62, "magnetic_order": "none"}, "notes_on_the_results": {"notes": ["Relaxed H₃PO₄: space group P2_1/c, 32 atoms in the primitive cell, 11.05 Å³ per atom, 1.84 g/cm³", "Neighbours: H1 and H3 have 1 O at 1.00 to 1.01 Å, and face 1 O at 1.55 to 1.60 Å (O–H···O 172 to 175°). H2 has 1 O at 0.98 Å, and faces 1 O at 1.82 Å (O–H···O 162°). P has 4 O at 1.50 to 1.56 Å. O1, O3 and O4 have 1 H at 0.98 to 1.01 Å and 1 P at 1.54 to 1.56 Å. O2 has 1 P at 1.50 Å.", "The strongest bonds, judged by their lengths, form separate H₃PO₄ groups, and the shortest contact between those is H–O at 1.55 Å. Between atoms other than H it is O–O at 2.56 Å.", "Formation energy: −1.599 eV per atom, from H₂ molecules, black P (space group Cmce; measured enthalpies usually start from red P or else from white P, which lies higher) and O₂ molecules.", "Magnetism: no moments.", "r²SCAN had relaxed the crystal to 10.00 Å³ per atom.", "Band gap (PBE0): 8.62 eV, direct, at Γ. On this structure r²SCAN's gap is 6.67 eV, and direct."]}, "run_times": {"this_calculation": ["The learned potential PET-MAD, first guess at the structure, which DFT may not use (32 atoms): 15 s on 4 vCPUs (Intel Xeon).", "r²SCAN single point, 2 runs (32 atoms): 7 s (32 k-points, spin-polarised) and 7 s (120 k-points) on 16 vCPUs.", "r²SCAN single point (32 atoms, 8 k-points): 18 s on 4 vCPUs (Intel Xeon).", "r²SCAN relaxation, 2 runs (32 atoms): 9 s (120 k-points, 2 steps) and 10 s (32 k-points, 10 steps) on 16 vCPUs.", "PBE0 relaxation, 2 runs (32 atoms): 13 s (8 k-points, 2 steps) and 69 s (12 k-points, 11 steps) on 16 vCPUs.", "r²SCAN single point with band energies (32 atoms, 32 k-points, bands at 88 k-points): 12 s on 16 vCPUs (Intel Xeon).", "r²SCAN single point with band energies (32 atoms, 32 k-points, bands at 5 k-points): 21 s on 4 vCPUs (Intel Xeon).", "PBE0 single point with band energies (32 atoms, 18 k-points, bands at 2 k-points): 24 s on 16 vCPUs (Intel Xeon).", "Together these used 44 vCPU-minutes."]}}